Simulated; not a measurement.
{"formula": "Gd2SiO5", "space_group": "P2_1/c", "property": "a calculation that gave no result", "of": {"calculation": "the vibrations' shifts with pressure"}, "method": {"name": "the vibrations' shifts with pressure, for the crystal as relaxed in r²SCAN", "program": "dft"}, "notes": ["The remaining notes are on the crystal's structure and ground state.", "The gap in r²SCAN is typically 20 to 30% too narrow, by our tests.", "r²SCAN can choose the wrong magnetic order, or give one to a crystal that really has none."], "caution": "Some of these results are doubtful; see the notes after them.", "structure": {"cell": {"a": 9.138, "b": 7.045, "c": 6.749, "beta": 107.44}, "sites": [["Gd", "4e", 0.0258, 0.1246, 0.2338], ["Gd", "4e", 0.3858, 0.1462, 0.0831], ["Si", "4e", 0.2979, 0.5868, 0.039], ["O", "4e", 0.1152, 0.637, 0.9925], ["O", "4e", 0.1165, 0.1203, 0.948], ["O", "4e", 0.2949, 0.0695, 0.356], ["O", "4e", 0.3666, 0.0427, 0.7452], ["O", "4e", 0.404, 0.7311, 0.5494]], "relaxed_in": "r²SCAN", "starting_structure": "a calculated one from the Materials Project"}, "ground_state": {"method": "r²SCAN", "program": "dft", "energy_above_hull_meV_per_atom": 0, "magnetic_order": "antiferromagnetic", "kind_of_order_is_decided_in_this_method": false}, "notes_on_the_results": {"notes": ["No shifts with pressure are given, since the cell's shape doesn't follow smoothly.", "The remaining notes are on the crystal's structure and ground state.", "The magnetic order is undecided, since the lowest states are too close to rank with confidence.", "The gap depends on the order: in r²SCAN and on the same k-points, another state, with a net moment of 3.5 μB per formula unit, has a gap that is 0.08 eV narrower."]}, "run_times": {"this_calculation": ["r²SCAN relaxation in a fixed cell, 9 runs (32 atoms, 96 k-points, spin-polarised): from 2.0 min (3 steps) to 4.4 min (4 steps) on 16 vCPUs, summing to 27 min."]}}